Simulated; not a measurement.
{"formula": "Sn4OF6", "space_group": "P2_12_12_1", "property": "electric field gradients and quadrupole couplings", "method": {"name": "r²SCAN", "program": "dft", "known_error": "In our tests on 74 crystals, 83 quadrupole couplings of various elements lay typically 10% from the measured ones, and within 25% four times in five, though small ones can be far off."}, "notes": ["The gradients are for atoms at rest. Vzz is the tensor's principal value of largest size. A coupling is the size of eQVzz/h, for the isotope's tabulated quadrupole moment Q (Stone, IAEA, INDC(NDS)-0833, 2021). A site's number counts its element's sites in the structure's order.", "Spin–orbit coupling is left out, which can move the gradients at and beside Sn. In our tests it moved some heavy elements' by next to nothing, and Bi's in Bi₂Se₃ by over half.", "The remaining notes are on the crystal's structure and ground state.", "The gap of a halide in r²SCAN is typically 25 to 35% too narrow, by our tests."], "structure": {"cell": {"a": 4.944, "b": 10.813, "c": 16.081}, "sites": [["Sn", "4a", 0.0374, 0.0288, 0.1911], ["Sn", "4a", 0.0357, 0.7004, 0.681], ["Sn", "4a", 0.0367, 0.9118, 0.5138], ["Sn", "4a", 0.1404, 0.3064, 0.5912], ["O", "4a", 0.1652, 0.8685, 0.6332], ["F", "4a", 0.1326, 0.7879, 0.7954], ["F", "4a", 0.1481, 0.2373, 0.9662], ["F", "4a", 0.1507, 0.5261, 0.4255], ["F", "4a", 0.153, 0.7205, 0.2978], ["F", "4a", 0.1988, 0.1209, 0.6194], ["F", "4a", 0.2284, 0.7641, 0.9644]], "relaxed_in": "r²SCAN", "starting_structure": "a calculated one from the Materials Project"}, "values": {"sites": {"Sn1": {"Vzz_1e21_V_per_m2": -33.0, "asymmetry": 0.29}, "Sn2": {"Vzz_1e21_V_per_m2": -31.3, "asymmetry": 0.26}, "Sn3": {"Vzz_1e21_V_per_m2": -33.3, "asymmetry": 0.08}, "Sn4": {"Vzz_1e21_V_per_m2": -22.1, "asymmetry": 0.12}, "O": {"Vzz_1e21_V_per_m2": -7.7, "asymmetry": 0.04, "Vzz_axis": "at 84° to its shortest bond (to Sn)", "isotope": "17O", "quadrupole_coupling_size_MHz": 4.77, "highest_NQR_line_MHz": 1.43}, "F1": {"Vzz_1e21_V_per_m2": 7.66, "asymmetry": 0.59}, "F2": {"Vzz_1e21_V_per_m2": 7.88, "asymmetry": 0.74}, "F3": {"Vzz_1e21_V_per_m2": 9.73, "asymmetry": 0.34}, "F4": {"Vzz_1e21_V_per_m2": 9.19, "asymmetry": 0.34}, "F5": {"Vzz_1e21_V_per_m2": 9.33, "asymmetry": 0.31}, "F6": {"Vzz_1e21_V_per_m2": 9.39, "asymmetry": 0.24}}}, "ground_state": {"method": "r²SCAN", "program": "dft", "energy_above_hull_meV_per_atom": 0, "magnetic_order": "none"}, "notes_on_the_results": {"notes": ["Among the atoms of O, Vzz lies along 4 different directions.", "By Löwdin's projections, O's p orbital along the axis of Vzz holds 1.84 electrons, and the two across it 1.60 each on average. These counts move charge from anions to cations, so they compare only between sites with like neighbours, and to about 0.03 electron. In our tests such counts followed large changes of a gradient, but not always those of about 10%."]}, "run_times": {"this_property": ["r²SCAN single point with electric field gradients (44 atoms, 48 k-points): 44 s on 16 vCPUs (AMD EPYC).", "r²SCAN single point (44 atoms, 48 k-points): 62 s on 16 vCPUs (AMD EPYC).", "Together these used 28 vCPU-minutes."]}}